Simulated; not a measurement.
{"series": "Competing phases: rutile TiO₂ with n times 1 Al for Ti and 1 F for O, in the lowest arrangement found, stress-free", "what_changes": "the share", "about": "These values are gathered from the members' own records, and the series may have further members that aren't given here. A pair of members is compared in the methods that have both. The methods disagree on it if two put it in opposite orders, each by more than any stated margin, and it's otherwise too close to tell if one is within that margin. Signs are counted likewise. A percentage is null where the mean size is within the margin. Agreement between methods doesn't show that they're right.", "quantities": [{"quantity": "the anatase phase's energy over the rutile one's, in meV per formula unit", "methods_and_checks": [{"for": ["n = 0"], "about": "DFT in VASP at 0 K, in small ordered cells, from structures that the learned potential PET-MAD proposed. Each functional has its own relaxations, but for HSE06, which is on the r²SCAN+rVV10 structures. Of the checks against measurements that bear on such cells, r²SCAN+rVV10 passed none and missed 1, as the members' records say. Every method here puts undoped anatase, brookite and α-PbO₂-type TiO₂ below rutile, though all three are measured to lie above it."}, {"for": ["n = 1 in 16 formula units, Ti₁₅AlO₃₁F", "n = 1 in 8 formula units, Ti₇AlO₁₅F", "n = 2 in 8 formula units, Ti₆Al₂O₁₄F₂"], "about": "DFT in VASP at 0 K, in small ordered cells, from structures that the learned potential PET-MAD proposed. Each functional has its own relaxations, but for HSE06, which is on the r²SCAN+rVV10 structures. Of the checks against measurements that bear on such cells, r²SCAN+rVV10 passed none and missed 1, as the members' records say. A doped cell is one arrangement in one shape of cell, either of which can decide the sign of a change. Every method here puts undoped anatase, brookite and α-PbO₂-type TiO₂ below rutile, though all three are measured to lie above it."}], "members": [{"member": "n = 0", "r²SCAN+rVV10": -4.3, "PBEsol": -62.8, "LDA": -34.6, "HSE06": -91.3}, {"member": "n = 1 in 16 formula units, Ti₁₅AlO₃₁F", "r²SCAN+rVV10": 13.6, "PBEsol": -43.4, "LDA": -15.4, "HSE06": -72.3}, {"member": "n = 1 in 8 formula units, Ti₇AlO₁₅F", "r²SCAN+rVV10": 28.5, "PBEsol": -26.0, "LDA": 1.1, "HSE06": -50.2}, {"member": "n = 2 in 8 formula units, Ti₆Al₂O₁₄F₂", "r²SCAN+rVV10": 54.3, "PBEsol": 3.8, "LDA": 31.7, "HSE06": -23.1}], "agreement": {"margin": 1.5, "all methods": {"on_each_member's_sign": {"agree": 1, "disagree": 3}, "on_each_pair's_order": {"agree": 6, "disagree": 0}}, "PBEsol against r²SCAN+rVV10": {"on_each_member's_sign": {"agree": 2, "disagree": 2}, "on_each_pair's_order": {"agree": 6, "disagree": 0}, "mean_difference": -55.1, "mean_absolute_difference_as_percent_of_the_mean_size": 219.0, "mean_absolute_difference_in_changes_between_members_as_percent_of_their_mean_size": 13.9}, "LDA against r²SCAN+rVV10": {"on_each_member's_sign": {"agree": 2, "disagree": 1, "too_close_to_tell": 1}, "on_each_pair's_order": {"agree": 6, "disagree": 0}, "mean_difference": -27.3, "mean_absolute_difference_as_percent_of_the_mean_size": 108.5, "mean_absolute_difference_in_changes_between_members_as_percent_of_their_mean_size": 13.0}, "HSE06 against r²SCAN+rVV10": {"on_each_member's_sign": {"agree": 1, "disagree": 3}, "on_each_pair's_order": {"agree": 6, "disagree": 0}, "mean_difference": -82.2, "mean_absolute_difference_as_percent_of_the_mean_size": 326.7, "mean_absolute_difference_in_changes_between_members_as_percent_of_their_mean_size": 18.9}}}, {"quantity": "the brookite phase's energy over the rutile one's, in meV per formula unit", "methods_and_checks": [{"for": ["n = 0"], "about": "DFT in VASP at 0 K, in small ordered cells, from structures that the learned potential PET-MAD proposed. Each functional has its own relaxations, but for HSE06, which is on the r²SCAN+rVV10 structures. Of the checks against measurements that bear on such cells, r²SCAN+rVV10 passed none and missed 1, as the members' records say. Every method here puts undoped anatase, brookite and α-PbO₂-type TiO₂ below rutile, though all three are measured to lie above it."}, {"for": ["n = 1 in 16 formula units, Ti₁₅AlO₃₁F", "n = 1 in 8 formula units, Ti₇AlO₁₅F", "n = 2 in 8 formula units, Ti₆Al₂O₁₄F₂"], "about": "DFT in VASP at 0 K, in small ordered cells, from structures that the learned potential PET-MAD proposed. Each functional has its own relaxations, but for HSE06, which is on the r²SCAN+rVV10 structures. Of the checks against measurements that bear on such cells, r²SCAN+rVV10 passed none and missed 1, as the members' records say. A doped cell is one arrangement in one shape of cell, either of which can decide the sign of a change. Every method here puts undoped anatase, brookite and α-PbO₂-type TiO₂ below rutile, though all three are measured to lie above it."}], "members": [{"member": "n = 0", "r²SCAN+rVV10": -15.7, "PBEsol": -41.3, "LDA": -31.4, "HSE06": -40.8}, {"member": "n = 1 in 16 formula units, Ti₁₅AlO₃₁F", "r²SCAN+rVV10": -10.4, "PBEsol": -34.2, "LDA": -24.9, "HSE06": -34.8}, {"member": "n = 1 in 8 formula units, Ti₇AlO₁₅F", "r²SCAN+rVV10": -8.9, "PBEsol": -29.2, "LDA": -21.7, "HSE06": -28.1}, {"member": "n = 2 in 8 formula units, Ti₆Al₂O₁₄F₂", "r²SCAN+rVV10": 4.0, "PBEsol": -16.0, "LDA": -8.9, "HSE06": -15.1}], "agreement": {"margin": 1.5, "all methods": {"on_each_member's_sign": {"agree": 3, "disagree": 1}, "on_each_pair's_order": {"agree": 5, "disagree": 0, "too_close_to_tell": 1}}, "PBEsol against r²SCAN+rVV10": {"on_each_member's_sign": {"agree": 3, "disagree": 1}, "on_each_pair's_order": {"agree": 5, "disagree": 0, "too_close_to_tell": 1}, "mean_difference": -22.4, "mean_absolute_difference_as_percent_of_the_mean_size": 230.0, "mean_absolute_difference_in_changes_between_members_as_percent_of_their_mean_size": 33.5}, "LDA against r²SCAN+rVV10": {"on_each_member's_sign": {"agree": 3, "disagree": 1}, "on_each_pair's_order": {"agree": 5, "disagree": 0, "too_close_to_tell": 1}, "mean_difference": -14.0, "mean_absolute_difference_as_percent_of_the_mean_size": 143.3, "mean_absolute_difference_in_changes_between_members_as_percent_of_their_mean_size": 17.0}, "HSE06 against r²SCAN+rVV10": {"on_each_member's_sign": {"agree": 3, "disagree": 1}, "on_each_pair's_order": {"agree": 5, "disagree": 0, "too_close_to_tell": 1}, "mean_difference": -21.9, "mean_absolute_difference_as_percent_of_the_mean_size": 225.1, "mean_absolute_difference_in_changes_between_members_as_percent_of_their_mean_size": 38.3}}}, {"quantity": "the α-PbO₂-type phase's energy over the rutile one's, in meV per formula unit", "methods_and_checks": [{"for": ["n = 0"], "about": "DFT in VASP at 0 K, in small ordered cells, from structures that the learned potential PET-MAD proposed. Each functional has its own relaxations, but for HSE06, which is on the r²SCAN+rVV10 structures. Of the checks against measurements that bear on such cells, r²SCAN+rVV10 passed none and missed 1, as the members' records say. Every method here puts undoped anatase, brookite and α-PbO₂-type TiO₂ below rutile, though all three are measured to lie above it."}, {"for": ["n = 1 in 16 formula units, Ti₁₅AlO₃₁F", "n = 1 in 8 formula units, Ti₇AlO₁₅F", "n = 2 in 8 formula units, Ti₆Al₂O₁₄F₂"], "about": "DFT in VASP at 0 K, in small ordered cells, from structures that the learned potential PET-MAD proposed. Each functional has its own relaxations, but for HSE06, which is on the r²SCAN+rVV10 structures. Of the checks against measurements that bear on such cells, r²SCAN+rVV10 passed none and missed 1, as the members' records say. A doped cell is one arrangement in one shape of cell, either of which can decide the sign of a change. Every method here puts undoped anatase, brookite and α-PbO₂-type TiO₂ below rutile, though all three are measured to lie above it."}], "members": [{"member": "n = 0", "r²SCAN+rVV10": -26.6, "PBEsol": -22.4, "LDA": -28.5, "HSE06": -6.2}, {"member": "n = 1 in 16 formula units, Ti₁₅AlO₃₁F", "r²SCAN+rVV10": -16.3, "PBEsol": -11.9, "LDA": -19.0, "HSE06": 2.1}, {"member": "n = 1 in 8 formula units, Ti₇AlO₁₅F", "r²SCAN+rVV10": -11.3, "PBEsol": -6.0, "LDA": -14.3, "HSE06": 11.1}, {"member": "n = 2 in 8 formula units, Ti₆Al₂O₁₄F₂", "r²SCAN+rVV10": 6.6, "PBEsol": 14.2, "LDA": 4.2, "HSE06": 33.6}], "agreement": {"margin": 1.5, "all methods": {"on_each_member's_sign": {"agree": 2, "disagree": 2}, "on_each_pair's_order": {"agree": 6, "disagree": 0}}, "PBEsol against r²SCAN+rVV10": {"on_each_member's_sign": {"agree": 4, "disagree": 0}, "on_each_pair's_order": {"agree": 6, "disagree": 0}, "mean_difference": 5.38, "mean_absolute_difference_as_percent_of_the_mean_size": 35.4, "mean_absolute_difference_in_changes_between_members_as_percent_of_their_mean_size": 10.6}, "LDA against r²SCAN+rVV10": {"on_each_member's_sign": {"agree": 4, "disagree": 0}, "on_each_pair's_order": {"agree": 6, "disagree": 0}, "mean_difference": -2.5, "mean_absolute_difference_as_percent_of_the_mean_size": 16.4, "mean_absolute_difference_in_changes_between_members_as_percent_of_their_mean_size": 3.4}, "HSE06 against r²SCAN+rVV10": {"on_each_member's_sign": {"agree": 2, "disagree": 2}, "on_each_pair's_order": {"agree": 6, "disagree": 0}, "mean_difference": 22.1, "mean_absolute_difference_as_percent_of_the_mean_size": 145.1, "mean_absolute_difference_in_changes_between_members_as_percent_of_their_mean_size": 26.6}}}]}